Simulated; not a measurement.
{"formula": "Sr2Ag4Sb3As", "space_group": "P-4m2", "property": "Mössbauer parameters", "of": {"nucleus": "121Sb"}, "method": {"name": "r²SCAN+rVV10", "program": "dft", "known_error": "In our tests its isomer shifts missed 16 measured ones by 0.5 mm/s on average, and its quadrupole couplings missed 83 measured ones of various elements, three of them Sb's, by 10% in the median."}, "notes": ["The parameters are for atoms at rest. Velocities are for the γ ray of 37.13 keV. The coupling is eQVzz, for the ground level's tabulated quadrupole moment Q of −543 mb (Stone, IAEA, INDC(NDS)-0833, 2021). A site's number counts its element's sites in the structure's order.", "The isomer shift is against InSb, from the density at the nucleus by a straight line that is fitted to the measured shifts of 16 sites. In our tests that line put InSb itself at +0.47 mm/s, and not at zero. How well it ranks similar crystals hasn't been tested.", "Spin–orbit coupling is left out, which can move the gradients at and beside Sb. In our tests it moved some heavy elements' by next to nothing, and Bi's in Bi₂Se₃ by over half."], "values": {"sites": {"Sb1": {"isomer_shift_mm_per_s": -1.64, "quadrupole_coupling_mm_per_s": 12.17, "Vzz_1e21_V_per_m2": -27.8, "asymmetry": 0, "Vzz_axis": "along c"}, "Sb2": {"isomer_shift_mm_per_s": 1.38, "quadrupole_coupling_mm_per_s": 0.66, "Vzz_1e21_V_per_m2": -1.5, "asymmetry": 0.43, "Vzz_axis": "at right angles to c"}}, "mean_isomer_shift_mm_per_s": 0.37}, "structure": {"cell": {"a": 4.596, "c": 11.722}, "sites": [["Sr", "2g", 0, 0.5, 0.2507], ["Ag", "1a", 0, 0, 0], ["Ag", "1b", 0.5, 0.5, 0], ["Ag", "2g", 0, 0.5, 0.6321], ["Sb", "1c", 0.5, 0.5, 0.5], ["Sb", "2g", 0, 0.5, 0.8603], ["As", "1d", 0, 0, 0.5]], "relaxed_in": "r²SCAN+rVV10", "starting_structure": "a calculated one from the Alexandria database"}, "ground_state": {"method": "r²SCAN+rVV10", "program": "dft", "energy_above_hull_meV_per_atom": 54, "magnetic_order": "none"}, "notes_on_the_results": {"notes": ["By Löwdin's projections, Sb1's valence shell holds 1.72 s and 3.55 p electrons, of which the p orbital along the axis of Vzz holds 1.39 electrons, and the two across it 1.08 each on average; Sb2's valence shell holds 1.58 s and 4.06 p electrons, of which the p orbital along the axis of Vzz holds 1.36 electrons, and the two across it 1.35 each on average. These counts move charge from anions to cations, so they compare only between sites with like neighbours, and to about 0.03 electron. In our tests such counts followed large changes of a gradient, but not always those of about 10%. In a few test crystals an s electron was worth about −19 mm/s of shift, and a p electron +1."]}, "run_times": {"this_property": ["r²SCAN+rVV10 single point with electric field gradients, 2 runs (10 atoms): 18 s (768 k-points) and 32 s (1,620 k-points) on 16 vCPUs (AMD EPYC).", "r²SCAN+rVV10 single point (10 atoms, 384 k-points): 59 s on 4 vCPUs (AMD EPYC).", "Together these used 17 vCPU-minutes."]}}